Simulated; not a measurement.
{"fragment": "BCl3", "formula": "BCl3", "face": "Co(0001)", "about": "Part of a network of reactions for the thermal atomic layer deposition of Co on itself. The slab was cut from the crystal at rev-vdW-DF2's lattice (a = 2.478, c = 4.003 Å), and is 6.0 Å thick, with its lowest 50% of atoms held. It's a magnet in rev-vdW-DF2, with up to 1.7 μB on an atom, and the learned potentials that proposed its structures take no spin. In rev-vdW-DF2's tests of this slab with Cl, CO and an adatom, a finer k-mesh than the energies' moved an energy of adsorption by up to 0.02 eV (1.2%), a wider cell (where the site was the same) by 0.01 eV (0.7%), and more held layers by 0.02 eV (0.9%), where the percentages are of those energies' mean size. r²SCAN+rVV10 makes the clean slab a stronger magnet than rev-vdW-DF2 does (1.80 μB an atom against 1.67), and can stand apart on it: counted from CH₄ and H₂, it puts a C atom 0.67 eV higher, against at most 0.13 on the pure metals without spin.", "method": "Plane-wave PAW DFT. rev-vdW-DF2 made the structures and vibrations, from starts that learned potentials proposed, and r²SCAN+rVV10, optB88-vdW and RPBE are single points on those structures. optB88-vdW is close kin to rev-vdW-DF2, so their agreement shows little, and RPBE has no dispersion, so it binds large fragments too weakly. A star marks what is adsorbed. Each fragment is alone in its cell on a clean face, where a film that grows is crowded and rough. Energies are electronic, with no zero-point energy unless they say so. The slab is Co64, with its lowest 32 atoms held, in a cell of 0.85 nm² by 22.5 Å, with a dipole correction. Its k-mesh is 2×2 shifted for structures and 3×3 shifted for energies, which are extrapolated from a Gaussian smearing of 0.2 eV. Each energy had a search for lower electronic states. rev-vdW-DF2's also tested for a magnet, and the other methods have spin only where it found one. Free molecules and solids were relaxed in rev-vdW-DF2 too, in cells and meshes of their own, and each method has one cutoff for them and the slab. Atoms count as bonded within 1.22 times the sum of their covalent radii plus 0.1 Å, and hollows of different stacking aren't told apart. Wavenumbers are with the slab held still, so by the reduced mass the stretch of a bond to one of its atoms is too low, by up to about half where that atom is much the lighter.", "search": "The learned potential PET-MAD relaxed 112 starts, which were made by docking it at random sites. It then tried 64 changes to the lowest. Another learned potential relaxed 144 more starts. DFT relaxed 4 of the proposed structures.", "known_errors": ["Against 9 binding energies of H, O and small molecules on Ru, Rh and Ir, derived from measurements, the mean absolute error was 0.33 eV (29% of the mean size) in rev-vdW-DF2, 0.49 (43%) in r²SCAN+rVV10, 0.33 (29%) in optB88-vdW and 0.29 (25%) in RPBE. In rev-vdW-DF2, all of them were too strong. RPBE's error is mostly that of NH₃ and two alkanes, which it binds too weakly or not at all. In rev-vdW-DF2, 7 differences between them of over 0.2 eV (0.61 on average) were 25% off, and 100% had the right sign. So rev-vdW-DF2 missed our pass mark (0.2 eV and 25%, with differences under 50% off and 85% right in sign). Trends between faces are barely tested. No measured case had a halogen, a precursor or a large ligand, or was on Mo or a compound.", "A random 75 early fragments were searched again, about three times as hard and from another seed. In rev-vdW-DF2 that found a state over 0.1 eV lower (3% of a mean formation energy) in 6 of them, by at most 0.8 eV. The larger ones among them had had about 50 to 65 starts on PET-MAD, where later ones have 112."], "first_starts_that_became_something_else_on_PET-MAD": {"BCl2* + Cl*": 73, "BCl* + 2 Cl*": 7}, "adsorption_energy_eV": {"reaction": "BCl3(g) → BCl3*", "rev-vdW-DF2": -1.29, "r²SCAN+rVV10": -1.51, "optB88-vdW": -1.23, "RPBE": 0.05, "range": "1.56 eV, 153% of their mean size (0.28 eV without RPBE)", "signs": "differ, but only by RPBE's"}, "formation_energy_eV": {"reaction": "3 HCl(g) + BH3(g) → BCl3* + 3 H2(g)", "rev-vdW-DF2": -3.71, "r²SCAN+rVV10": -3.92, "optB88-vdW": -3.65, "RPBE": -2.08, "range": "1.84 eV, 55% of their mean size (0.27 eV without RPBE)", "signs": "agree"}, "desorption": {"about": "Whole, by detailed balance with an ideal gas, assuming that every collision sticks with no barrier, on 15 sites a nm². It may react sooner. The adsorbate's atoms vibrate harmonically on a rigid slab, with imaginary modes and those under 50 cm⁻¹ raised to that, which understates the entropy of what is loosely bound.", "°C": [200, 300, 400], "rev-vdW-DF2_zero_point_change_on_adsorbing_eV": -0.02, "free_energy_of_adsorption_at_10_Pa_eV": {"rev-vdW-DF2": [-0.1, 0.14, 0.38], "r²SCAN+rVV10": [-0.31, -0.07, 0.17], "optB88-vdW": [-0.03, 0.21, 0.45]}, "log10_rate_constant_per_s": {"rev-vdW-DF2": [2.9, 5.1, 6.6], "r²SCAN+rVV10": [0.6, 3.2, 5.1], "optB88-vdW": [3.6, 5.7, 7.1], "range": [3.0, 2.5, 2.0]}, "unbound_at_this_structure_or_too_weakly_bound_for_a_rate_in": ["RPBE"]}, "in_rev-vdW-DF2": {"bonded": "Cl to 1 Co (×3); B to 3 Co", "bonds_to_the_slab_Å": {"Cl1–Co(s)": [2.38], "B2–Co(s)": [2.21, 2.21, 2.23], "Cl3–Co(s)": [2.37], "Cl4–Co(s)": [2.37]}, "own_bonds_Å": {"Cl1–B2": 1.9, "B2–Cl3": 1.9, "B2–Cl4": 1.9}, "bader_charge_e": -0.63, "bader_charges_e": {"Cl1": -0.59, "B2": 1.13, "Cl3": -0.58, "Cl4": -0.58}, "work_function_eV": {"clean": 5.21, "with_it": 4.97}, "d_band_centre_of_the_bonded_atoms_when_clean_eV": -1.39, "moment_of_the_cell_μB": {"clean": 106.89, "with_it": 106.19}, "largest_move_of_a_slab_atom_Å": 0.09, "wavenumbers_cm-1": "45 46 47 160 161 168 201 201 316 447 553 555", "poses_and_their_eV_above_it_on_the_structures_mesh": [["Cl to 1 Co (×3); B to 3 Co", 0.0], ["Cl to 1 Co (×3); B to 3 Co", 0.03]], "structure_Å": "Cl1 0.00 0.00 2.44; B2 1.53 -0.89 1.76; Cl3 3.07 0.00 2.43; Cl4 1.53 -2.66 2.43; Co(s) 0.25 -0.15 0.08; Co(s) 1.51 -2.33 0.08; Co(s) 2.78 -0.15 0.08"}, "run_times": ["a search for a fragment's poses with the learned potential PET-MAD (68 atoms): 396 s on 16 vCPUs (AMD EPYC).", "relaxations with a learned potential, and not DFT (68 atoms): 11 s on one shared H100.", "rev-vdW-DF2 relaxation of a slab, 5 runs (64 to 68 atoms): 82 to 196 s each on 16 vCPUs (AMD EPYC, Intel Xeon).", "rev-vdW-DF2 single point on a slab, with a search for lower electronic states, 3 runs (64 to 68 atoms): 138 to 330 s each on 16 vCPUs (Intel Xeon).", "r²SCAN+rVV10 single point on a slab, with a search for lower electronic states, 2 runs (64 to 68 atoms): 241 to 282 s each on 16 vCPUs (AMD EPYC).", "optB88-vdW single point on a slab, with a search for lower electronic states, 2 runs (64 to 68 atoms): 255 to 277 s each on 16 vCPUs (AMD EPYC, Intel Xeon).", "RPBE single point on a slab, with a search for lower electronic states, 2 runs (64 to 68 atoms): 124 to 149 s each on 16 vCPUs (AMD EPYC).", "rev-vdW-DF2 force constants of an adsorbate by finite differences in the DFT code (68 atoms): 687 s on 16 vCPUs (Intel Xeon)."]}